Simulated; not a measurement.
{"material": "amorphous SiO₂/largely crystalline HfO₂ with an oxide layer of 75% Zr and 25% Ti", "family": "dipole layers between amorphous silica and largely crystalline hafnia", "design": {"dopant": "Zr", "codopant": "Ti", "share": 25}, "added_cations_1e14_per_cm2": {"Ti": 1.81, "Zr": 5.44}, "method": "Learned potentials made this structure. NEP89 quenched the two films, and PET-MAD relaxed them, and then, with every mass set to 25 u, melted the middle of the stack at 5000 K, held it at 3200 K for 4.5 ps, cooled it to 1400 K in 9 ps and then to 100 K, and relaxed it. r²SCAN at 500 eV (PAW, Γ point, dipole correction) then relaxed it for up to 12 steps, towards 0.12 eV/Å. Atoms tagged 0 stayed where the potentials put them, and those tagged 2 moved as one body. The undoped stacks' and crystalline oxides' values were calculated beforehand in the DFT code, with the same PAW files. A threshold shift is the vacuum step of a blank, which is the same stack with a layer of HfO₂, less this stack's.", "check_against_measurements": "This method missed its check: for six elements, differences between mean shifts were 0.32 V off, where 0.25 was allowed and predicting no change gives 0.44. That supports a large change's direction, and not its size. The other quantities are unchecked. Measured with Ti alone, in other stacks: about +0.25 V for 1 nm of its oxide (Maeng et al., Applied Physics Letters 96, 082905, 2010). No measured shift was compared for Zr.", "limits": "There is no silicon channel, gate metal or fixed charge, and the layer was put at the interface by hand. The potentials have no explicit long-range electrostatics. PET-MAD's energies favour large dipoles more than r²SCAN's do, so it probably exaggerates differences between layers. The slab's free faces can set its gap. The melt's height is fixed by an assumed volume for each oxide, which the added thickness mostly repeats.", "note": "This is one small glass. Its step scatters from glass to glass by 0.6 to 1.2 V, depending on the layer, so only the mean of many is a prediction. A state's shares are as the DFT code divides it among the atoms, and another division would give other shares.", "zero_of_the_shifts": "The blank only adds HfO₂ to HfO₂, which should shift nothing, yet its vacuum step lies 0.26 ± 0.05 V from that of the stack with no layer, for an unknown cause. So the zero of these shifts is unsure by about that much, and those from the blank were mostly more negative than the measured ones. This layer's mean shift is negative from the blank and positive from the stack with no layer, so the calculation doesn't show which way it moves a threshold.", "threshold_shift_of_all_cells_V": {"mean": -0.047, "standard_error": 0.061, "cells": 127, "mean_from_the_stack_with_no_layer": 0.218}, "r2SCAN": {"vacuum_step_hafnia_less_silica_eV": -1.631, "slab_gap_eV": 3.514, "highest_filled_state_shares": {"O": 0.94, "Si": 0.0, "Hf": 0.05, "Zr": 0.0, "Ti": 0.01}, "lowest_empty_state_shares": {"O": 0.23, "Si": 0.0, "Hf": 0.06, "Zr": 0.01, "Ti": 0.7}, "threshold_shift_V": 0.262, "largest_force_left_eV_per_angstrom": 0.087, "dopants": {"Ti": {"effective_coordination_number": 4.82, "oxygen_bond_angstrom": 1.897, "share_of_its_oxygens_on_Si": 0.3, "share_of_its_oxygens_on_Hf": 0.7}, "Zr": {"effective_coordination_number": 4.65, "oxygen_bond_angstrom": 2.051, "share_of_its_oxygens_on_Si": 0.58, "share_of_its_oxygens_on_Hf": 0.42}}, "Si_O_Si_bridges": 36, "oxygens_on_one_Si": 24, "O_O_bonds": 0}, "structure_from_the_learned_potentials": {"cell_angstrom": [10.5, 10.5, 29.0], "elements": "O O Si O O O O Si Si O O Si O O O Si O O Si Si Si O O Si O O O Si O O Si Si O O O O O Si Si O O O Si Si O O Si O O Si O O O O O O O O O Si O Si Si O O O O Si Si O O Si Hf O O O Hf Hf O O O Hf O Hf O Hf Hf O O Hf Hf O O O O Hf O O O O Hf Hf O Hf Hf O O O O O O O O O Hf Hf Hf Hf O O O O O Hf O O Hf O O O O Hf O O O Hf Hf O O O Hf O O O Zr O O O Zr O Ti O O O Zr O O Zr O O O O Ti O Zr O O Zr", "tags": "100010111010110001101101111100110011101101010001000101011110010100001000112212121111212222222122211212122112112211121222122111111112122211221221111111111111111111111111", "positions_angstrom": [[9.166, 4.149, 11.279], [0.514, 7.755, 7.906], [7.578, 5.099, 5.944], [5.448, 2.96, 7.299], [9.227, 2.14, 16.87], [6.96, 9.418, 5.727], [8.608, 6.771, 11.639], [9.693, 5.699, 11.083], [3.044, 0.274, 9.479], [1.35, 4.02, 5.36], [10.17, 1.792, 11.765], [0.034, 3.964, 6.344], [9.584, 7.946, 14.668], [5.35, 8.198, 11.727], [3.249, 5.728, 5.59], [6.077, 6.374, 8.198], [7.47, 6.648, 5.371], [0.767, 5.97, 11.599], [8.738, 2.567, 11.516], [3.808, 7.034, 6.354], [4.976, 5.013, 10.572], [9.776, 6.089, 9.512], [5.039, 7.69, 5.526], [5.929, 4.69, 13.35], [2.64, 7.922, 11.149], [7.88, 9.216, 12.98], [7.825, 9.676, 10.065], [3.257, 5.615, 14.122], [6.71, 7.757, 7.631], [0.316, 5.029, 7.536], [7.934, 0.564, 9.223], [3.894, 8.903, 11.572], [4.504, 6.445, 7.728], [2.979, 3.756, 7.431], [5.856, 4.381, 11.763], [1.869, 0.67, 10.542], [7.874, 2.307, 12.867], [4.164, 3.02, 8.256], [10.023, 3.556, 16.562], [8.898, 0.084, 14.923], [4.05, 3.232, 5.108], [1.96, 6.111, 9.307], [5.555, 2.891, 5.692], [9.232, 9.375, 13.837], [9.461, 0.794, 8.538], [3.743, 1.508, 8.664], [9.966, 0.881, 7.009], [7.914, 1.858, 10.256], [0.534, 10.145, 6.696], [2.902, 4.169, 5.84], [2.411, 9.718, 8.436], [5.984, 6.127, 9.809], [6.595, 4.036, 5.18], [3.597, 5.596, 11.159], [0.008, 2.388, 6.732], [2.444, 4.488, 13.268], [6.465, 5.174, 16.554], [3.42, 4.687, 15.495], [4.149, 9.982, 10.361], [0.559, 6.25, 8.547], [9.084, 4.483, 5.779], [5.532, 8.419, 16.324], [1.488, 8.949, 7.35], [4.602, 3.845, 9.553], [8.576, 0.774, 6.199], [6.12, 1.372, 5.517], [6.996, 5.216, 7.48], [7.029, 0.372, 6.453], [2.205, 6.388, 10.888], [2.605, 8.134, 6.464], [6.599, 0.377, 8.078], [6.583, 7.89, 6.007], [10.296, 0.182, 16.604], [5.441, 5.764, 19.76], [6.518, 5.648, 23.884], [1.599, 0.4, 22.078], [4.219, 3.978, 19.747], [2.71, 9.147, 22.36], [6.525, 2.148, 16.347], [9.376, 3.898, 21.88], [3.231, 10.269, 18.12], [1.756, 5.544, 18.193], [0.297, 8.753, 17.243], [9.737, 3.916, 19.791], [4.076, 2.15, 23.849], [2.286, 3.031, 14.588], [0.124, 0.397, 23.466], [4.129, 0.401, 21.884], [9.324, 2.15, 23.84], [2.713, 2.15, 22.369], [7.96, 5.647, 22.357], [9.323, 5.653, 23.836], [6.519, 9.143, 23.885], [3.457, 2.141, 20.153], [1.267, 2.148, 23.892], [5.374, 0.394, 23.469], [4.126, 3.897, 21.885], [4.111, 8.866, 15.696], [0.296, 9.086, 19.89], [6.845, 3.895, 22.078], [4.163, 7.437, 19.659], [5.373, 7.395, 23.463], [6.484, 7.562, 15.347], [5.374, 3.896, 23.47], [7.962, 2.147, 22.362], [5.746, 3.432, 18.477], [2.931, 5.604, 20.166], [1.596, 3.898, 22.079], [8.251, 5.692, 20.261], [8.074, 7.353, 18.249], [9.374, 7.397, 21.873], [6.846, 0.396, 22.075], [0.246, 5.842, 19.578], [5.709, 3.39, 14.311], [7.452, 2.052, 18.18], [0.121, 3.898, 23.468], [6.934, 9.272, 18.638], [2.71, 5.65, 22.363], [1.266, 5.65, 23.886], [9.378, 0.402, 21.878], [1.057, 6.262, 16.509], [4.124, 7.395, 21.879], [6.519, 2.144, 23.889], [4.252, 0.291, 19.734], [8.272, 2.081, 20.135], [0.288, 2.29, 20.148], [9.877, 0.548, 19.848], [6.444, 9.696, 16.739], [3.344, 4.248, 17.957], [5.43, 9.008, 19.978], [1.424, 10.037, 15.424], [0.121, 7.397, 23.46], [8.235, 9.122, 20.264], [1.593, 7.398, 22.068], [4.076, 9.146, 23.835], [7.96, 9.146, 22.355], [6.983, 5.587, 18.519], [2.901, 9.145, 20.275], [6.844, 7.397, 22.067], [1.268, 9.144, 23.885], [9.489, 7.466, 19.795], [9.325, 9.148, 23.83], [4.074, 5.65, 23.84], [3.655, 1.992, 15.655], [7.305, 8.278, 11.367], [0.585, 2.98, 15.478], [3.304, 9.646, 12.886], [9.187, 4.783, 15.937], [4.974, 3.588, 16.428], [0.02, 9.731, 12.895], [0.988, 0.652, 12.132], [2.43, 6.982, 14.252], [8.25, 3.982, 18.395], [7.37, 5.338, 13.691], [7.904, 6.206, 15.305], [0.785, 0.527, 18.281], [0.369, 3.955, 17.913], [6.976, 1.486, 14.464], [2.081, 1.416, 13.421], [2.558, 7.493, 18.342], [5.44, 0.47, 14.088], [5.416, 7.636, 17.823], [1.752, 9.288, 18.585], [6.08, 0.72, 18.966], [3.53, 10.495, 14.671], [8.617, 0.147, 18.172], [4.796, 5.816, 13.658], [1.059, 7.876, 15.431]]}, "structure_after_r2SCAN": {"cell_angstrom": [10.5, 10.5, 29.0], "elements": "O O Si O O O O Si Si O O Si O O O Si O O Si Si Si O O Si O O O Si O O Si Si O O O O O Si Si O O O Si Si O O Si O O Si O O O O O O O O O Si O Si Si O O O O Si Si O O Si Hf O O O Hf Hf O O O Hf O Hf O Hf Hf O O Hf Hf O O O O Hf O O O O Hf Hf O Hf Hf O O O O O O O O O Hf Hf Hf Hf O O O O O Hf O O Hf O O O O Hf O O O Hf Hf O O O Hf O O O Zr O O O Zr O Ti O O O Zr O O Zr O O O O Ti O Zr O O Zr", "tags": "100010111010110001101101111100110011101101010001000101011110010100001000112212121111212222222122211212122112112211121222122111111112122211221221111111111111111111111111", "positions_angstrom": [[9.137, 4.271, 11.283], [0.514, 7.755, 7.906], [7.578, 5.099, 5.944], [5.448, 2.96, 7.299], [9.433, 2.44, 16.93], [6.96, 9.418, 5.727], [8.677, 6.925, 11.64], [9.708, 5.797, 11.084], [3.057, 0.274, 9.47], [1.35, 4.02, 5.36], [10.243, 1.963, 11.712], [0.034, 3.964, 6.344], [9.764, 8.192, 14.711], [5.417, 8.303, 11.794], [3.249, 5.728, 5.59], [6.077, 6.374, 8.198], [7.47, 6.648, 5.371], [0.78, 6.032, 11.598], [8.777, 2.678, 11.486], [3.808, 7.034, 6.354], [4.996, 5.012, 10.568], [9.774, 6.122, 9.504], [5.039, 7.69, 5.526], [6.041, 4.868, 13.343], [2.707, 7.934, 11.262], [8.027, 9.432, 13.046], [7.835, 9.776, 10.118], [3.417, 5.89, 14.183], [6.71, 7.757, 7.631], [0.316, 5.029, 7.536], [7.938, 0.627, 9.224], [3.941, 8.969, 11.616], [4.504, 6.445, 7.728], [2.979, 3.756, 7.431], [5.888, 4.44, 11.79], [1.911, 0.735, 10.537], [7.961, 2.415, 12.862], [4.164, 3.02, 8.256], [10.252, 3.834, 16.594], [9.09, 0.328, 14.978], [4.05, 3.232, 5.108], [1.961, 6.171, 9.322], [5.555, 2.891, 5.692], [9.385, 9.61, 13.893], [9.461, 0.794, 8.538], [3.743, 1.508, 8.664], [9.966, 0.881, 7.009], [7.953, 1.951, 10.231], [0.534, 10.145, 6.696], [2.902, 4.169, 5.84], [2.411, 9.718, 8.436], [5.98, 6.116, 9.798], [6.595, 4.036, 5.18], [3.61, 5.587, 11.133], [0.008, 2.388, 6.732], [2.506, 4.816, 13.364], [6.695, 5.428, 16.579], [3.634, 4.937, 15.524], [4.158, 9.974, 10.341], [0.559, 6.25, 8.547], [9.084, 4.483, 5.779], [5.777, 8.711, 16.335], [1.488, 8.949, 7.35], [4.622, 3.816, 9.571], [8.576, 0.774, 6.199], [6.12, 1.372, 5.517], [6.996, 5.216, 7.48], [7.029, 0.372, 6.453], [2.236, 6.422, 10.906], [2.605, 8.134, 6.464], [6.599, 0.377, 8.078], [6.583, 7.89, 6.007], [10.522, 0.504, 16.636], [5.697, 6.066, 19.783], [6.804, 5.953, 23.923], [1.885, 0.705, 22.117], [4.475, 4.28, 19.778], [2.996, 9.452, 22.399], [6.72, 2.395, 16.396], [9.662, 4.204, 21.918], [3.475, 10.587, 18.167], [1.999, 5.84, 18.238], [0.511, 9.053, 17.293], [9.977, 4.218, 19.821], [4.362, 2.455, 23.887], [2.47, 3.268, 14.583], [0.409, 0.702, 23.504], [4.415, 0.706, 21.923], [9.61, 2.455, 23.878], [2.999, 2.455, 22.408], [8.246, 5.953, 22.395], [9.609, 5.958, 23.874], [6.805, 9.448, 23.924], [3.726, 2.441, 20.206], [1.553, 2.453, 23.931], [5.66, 0.7, 23.508], [4.412, 4.202, 21.924], [4.352, 9.182, 15.736], [0.563, 9.39, 19.939], [7.131, 4.201, 22.116], [4.422, 7.74, 19.688], [5.659, 7.7, 23.501], [6.686, 7.809, 15.351], [5.66, 4.201, 23.509], [8.248, 2.452, 22.401], [5.993, 3.714, 18.526], [3.193, 5.911, 20.204], [1.882, 4.203, 22.118], [8.505, 5.999, 20.293], [8.32, 7.649, 18.297], [9.659, 7.702, 21.912], [7.132, 0.702, 22.114], [0.501, 6.147, 19.628], [5.874, 3.614, 14.368], [7.678, 2.36, 18.214], [0.407, 4.203, 23.507], [7.192, 9.57, 18.657], [2.996, 5.955, 22.401], [1.552, 5.956, 23.925], [9.664, 0.707, 21.916], [1.284, 6.554, 16.573], [4.41, 7.7, 21.917], [6.804, 2.449, 23.927], [4.514, 0.591, 19.776], [8.521, 2.392, 20.168], [0.527, 2.591, 20.15], [10.118, 0.846, 19.88], [6.727, 9.968, 16.732], [3.591, 4.536, 17.995], [5.696, 9.301, 20.01], [1.617, 10.306, 15.446], [0.407, 7.702, 23.499], [8.501, 9.428, 20.292], [1.879, 7.703, 22.107], [4.362, 9.451, 23.874], [8.246, 9.452, 22.393], [7.236, 5.892, 18.549], [3.174, 9.455, 20.309], [7.13, 7.702, 22.106], [1.554, 9.45, 23.924], [9.75, 7.77, 19.83], [9.611, 9.454, 23.869], [4.36, 5.956, 23.879], [3.837, 2.242, 15.648], [7.376, 8.44, 11.485], [0.82, 3.144, 15.566], [3.412, 9.809, 12.899], [9.435, 5.037, 15.9], [5.169, 3.832, 16.464], [0.166, 9.976, 12.945], [1.096, 0.88, 12.145], [2.657, 7.29, 14.349], [8.494, 4.295, 18.418], [7.485, 5.54, 13.653], [8.059, 6.396, 15.269], [1.022, 0.82, 18.306], [0.596, 4.275, 17.932], [7.14, 1.665, 14.519], [2.244, 1.687, 13.377], [2.802, 7.797, 18.383], [5.594, 0.695, 14.094], [5.649, 7.947, 17.842], [1.996, 9.593, 18.622], [6.327, 1.001, 18.986], [3.696, 10.734, 14.65], [8.857, 0.44, 18.209], [4.93, 6.025, 13.618], [1.236, 8.154, 15.483]]}, "run_times": ["melt and quench of 2 cells with the learned potential PET-MAD, 64 runs (168 atoms): 2,771 to 4,837 s each on 4 vCPUs (AMD EPYC, Intel Xeon).", "r²SCAN relaxation, 128 runs (168 atoms): 106 to 725 s each on 16 vCPUs (AMD EPYC, Intel Xeon).", "HSE06 single point, 4 runs (168 atoms): 511 to 561 s each on 16 vCPUs (AMD EPYC)."]}